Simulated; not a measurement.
{"formula": "Tl2O3", "space_group": "Ia-3", "property": "a U for most anions' p and metals' d shells, and the gap", "method": {"name": "ACBN0, starting from the crystal as relaxed in HSE06", "program": "Octopus 16.4; Quantum ESPRESSO 7.5", "run_in": "PBEsol+U by ACBN0", "as_run": ["Octopus calculated a U, less its J, for each shell below, from its own orbitals and occupations by ACBN0, self-consistently in PBEsol, without spin or spin–orbit coupling and with no atom moved."], "by_quantity": ["band gap: PBEsol with ACBN0's U's"], "in_general": "ACBN0 gives most anions' p shells and most metals' filled or filling d shells a U, from their Hartree–Fock energy, self-consistently in PBEsol without spin–orbit coupling. Its orbitals aren't orthogonalised, which can change gaps by 1 eV. A magnet starts from its ground state's order, and its orbitals' states aren't searched. On 67 crystals, four magnetic, our tests missed measured gaps by 0.5 eV on average, and by up to 2.4. Octopus calculates the U's and the bands, and Quantum ESPRESSO checks the gap with the same U's. Our own scripts read the gaps from them."}, "notes": ["Octopus calculated a U, less its J, for each shell below, from its own orbitals and occupations by ACBN0, self-consistently in PBEsol, without spin or spin–orbit coupling and with no atom moved.", "The band edges were sought on the k-mesh, and at the ground state's own edges and nearest valleys."], "values": {"band_gap_by_ACBN0_in_eV": 1.04, "mean_U_of_the_most_electronegative_anion's_p_shell_by_ACBN0_in_eV": 7.5}, "structure": {"cell": {"a": 10.543}, "sites": [["Tl", "8a", 0, 0, 0], ["Tl", "24d", 0.2832, 0, 0.25], ["O", "48e", 0.0957, 0.1383, 0.6334]], "relaxed_in": "HSE06", "starting_structure": "a measured one from the Crystallography Open Database"}, "notes_on_the_results": {"notes": ["Hubbard U: Tl1 5d 9.74, Tl2 5d 9.35 and O 2p 7.48 eV. No other shell gets one. A state counts towards a U by its share on that shell, so the U is smaller, often by half, where the shell's band mixes with another.", "Band gap: those U's give 1.04 eV (Quantum ESPRESSO, which checks it, gives 1.06 eV). It is direct."]}, "run_times": {"this_calculation": ["Octopus, PBEsol ACBN0 self-consistent DFT+U ground state with a second run without U (40 atoms, 2×2×2 k-mesh, 54×54×54 real-space grid): 5.7 h on 32 vCPUs (AMD EPYC)."]}}